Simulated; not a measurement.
{"formula": "BiScCr2O6", "space_group": "R3", "property": "spontaneous polarisation and its reversal", "method": {"name": "r²SCAN+U (U = 1 eV on Cr), by the Berry phase along a path from a relaxed non-polar structure, at 0 K", "program": "The DFT code, with our own scripts for that structure, the path, the branch and the barrier", "known_error": "In our tests on 22 ferroelectric phases, the polarisation at 0 K was typically 28% from the one measured at finite temperature and usually too high, by half or more in all five with barriers under 5 meV per atom. At worst it was 6.6 times the measured one in SrBi₂Ta₂O₉ and 3.5 times in Sn₂P₂S₆, or 1.9 and 2.3 times other published values, which we took up only after seeing those misses. No measurement tests the barrier or the field."}, "notes": ["The polarisation is the change from the reference, a non-polar structure halfway to the reversed crystal, on the one branch that the Berry phase follows over 6 points of a path from there to the crystal, which are interpolated and not relaxed. It is the charge that this route carries, and one that moves other atoms, or turns whole molecules, can give another size or the opposite sign.", "The reference was relaxed with its symmetry held, and is given with its own axes, origin and order of sites.", "The shifts of the crystal's sites run from the reference to the crystal, and are measured from the mean of the O atoms.", "The reference is the top of the path. Another route could be easier.", "The ideal field comes from the path's steepest slope of the energy against the polarisation, with the whole crystal turning over at once. Real crystals switch at far lower fields, by moving the walls between domains, if they don't break down first.", "References were sought only in the cell of the crystal's magnetic order. An antipolar order that needs a larger cell wasn't tried, and could lie far lower, even below the crystal.", "Where a cation has a lone pair, as Pb, Bi and Sn can, r²SCAN can greatly overstate the polar distortion, as it did in PbTiO₃ and Sn₂P₂S₆.", "The values leave out spin–orbit coupling.", "The remaining notes are on the crystal's structure and ground state.", "In our tests on oxides, the gap in r²SCAN with a U missed measured ones by 0.5 eV on average, and was about as often too wide as too narrow.", "With spin–orbit coupling a gap in r²SCAN+U is usually too narrow, so it needn't be nearer the real one than the gap without.", "r²SCAN+U can choose the wrong magnetic order, or give one to a crystal that really has none."], "values": {"spontaneous_polarisation_μC_per_cm2": 70.6, "switching_barrier_upper_bound_meV_per_atom": 57.7, "polar_well_depth_upper_bound_meV_per_atom": 57.7, "ideal_switching_field_upper_bound_MV_per_cm": 18.1, "its_components_along_the_axes_μC_per_cm2": {"c": -70.6}, "quanta_between_branches_μC_per_cm2": {"c": 194}, "shifts_along_the_polarisation_Å": {"Bi": 0.47, "Sc": 0.68, "Cr1": 0.15, "Cr2": 0.12, "O1": 0.02, "O2": -0.02}, "reference_band_gap_eV": 1.97, "reference_energy_above_the_crystal_meV_per_atom": 57.7, "reference_structure": {"space_group": "R32", "cell": {"a": 5.407, "c": 12.978}, "sites": [["Bi", "3a", 0, 0, 0], ["Sc", "3b", 0, 0, 0.5], ["Cr", "6c", 0, 0, 0.2495], ["O", "9d", 0.4184, 0, 0], ["O", "9e", 0.619, 0, 0.5]]}}, "structure": {"cell": {"a": 5.352, "c": 13.627}, "sites": [["Bi", "3a", 0, 0, 0], ["Sc", "3a", 0, 0, 0.4844], ["Cr", "3a", 0, 0, 0.2731], ["Cr", "3a", 0, 0, 0.7761], ["O", "9b", 0.0139, 0.6294, 0.5331], ["O", "9b", 0.0201, 0.4318, 0.0361]], "relaxed_in": "r²SCAN+U (U = 1 eV on Cr)", "starting_structure": "a calculated one from the Alexandria database"}, "ground_state": {"method": "r²SCAN+U", "program": "dft", "energy_above_hull_meV_per_atom": 71, "magnetic_order": "antiferromagnetic"}, "notes_on_the_results": {"notes": ["The path has a gap at every point that was calculated."]}, "run_times": {"this_property": ["r²SCAN+U relaxation (20 atoms, 49 k-points, spin-polarised, 6 steps): 12 s on 16 vCPUs (Intel Xeon).", "r²SCAN+U single point (20 atoms, 196 k-points, spin-polarised): 15 s on 16 vCPUs (Intel Xeon).", "r²SCAN+U single point with band energies, 2 runs (20 atoms, 196 k-points, spin-polarised): 12 s (bands at 3 k-points) and 19 s (bands at 35 k-points) on 16 vCPUs (Intel Xeon).", "r²SCAN+U single point with Berry-phase polarisation (20 atoms, 5×5×5 k-mesh, spin-polarised): 34 s on 4 vCPUs (Intel Xeon).", "r²SCAN+U single point with Berry-phase polarisation, 5 runs (20 atoms, 5×5×5 k-mesh, spin-polarised): 10 to 22 s each on 16 vCPUs (Intel Xeon), summing to 78 s.", "Together these used 39 vCPU-minutes."]}}